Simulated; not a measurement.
{"step": "ZrHI3* → ZrI3* + H*", "face": "D0₂₃-ZrAl₃(110)", "about": "Part of a network of reactions for the thermal atomic layer deposition of ZrAl3 on itself. The slab was cut from the crystal at rev-vdW-DF2's lattice (a = 4.007, c = 17.296 Å), and is 8.6 Å thick, with its lowest 57% of atoms held and Al outermost. In rev-vdW-DF2 it had the lowest surface energy of 26 endings of 5 low-index faces that aren't polar, each in its smallest cell, at chemical potentials midway between those of the film's equilibria with its two neighbouring solids. In rev-vdW-DF2's tests of this slab with Cl, CO and an adatom, a finer k-mesh than the energies' moved an energy of adsorption by up to 0.03 eV (1.9%), a wider cell (where the site was the same) by 0.01 eV (0.7%), and more held layers by 0.05 eV (3.6%), where the percentages are of those energies' mean size. The film is taken to be this form of the crystal, though it may grow in another, or be amorphous.", "method": "Plane-wave PAW DFT in our DFT code. rev-vdW-DF2 made the structures and vibrations, from starts that learned potentials proposed, and r²SCAN+rVV10, optB88-vdW and RPBE are single points on those structures. optB88-vdW is close kin to rev-vdW-DF2, so their agreement shows little, and RPBE has no dispersion, so it binds large fragments too weakly. A star marks what is adsorbed. Each fragment is alone in its cell on a clean face, where a film that grows is crowded and rough. Energies are electronic, with no zero-point energy unless they say so. The slab is Al66Zr18, with its lowest 48 atoms held, in a cell of 1.47 nm² by 25 Å, with a dipole correction. Its k-mesh is 2×2 shifted for structures and 3×3 shifted for energies, which are extrapolated from a Gaussian smearing of 0.2 eV. Each energy had a search for lower electronic states. rev-vdW-DF2's also tested for a magnet, and the other methods have spin only where it found one. Wavenumbers are with the slab held still, so by the reduced mass the stretch of a bond to one of its atoms is too low, by up to about half where that atom is much the lighter. Reactants and products are each at their lowest found, and apart, from runs that aren't among those timed here. Atoms count as bonded within 1.22 times the sum of their covalent radii plus 0.1 Å, and hollows of different stacking aren't told apart.", "search": "The learned potential PET-MAD began 18 scans and 40 guesses with the bonds half made, and refined the lowest, which it also tried at 24 other places. Another learned potential climbed from 32 copies of the lowest tops. DFT tried 3 of the lowest paths, and a lower one may exist. Moves between sites and conformers are taken to be faster than the step. One calculator jumped between all these structures, which is the likely cause of any warning on its trajectory's energy.", "known_errors": ["Against 15 barriers of small molecules on Ru, Rh, Ir and NiAl, derived from measurements (three are those of functionals that match molecular beams, one of them RPBE), the mean absolute error was 0.41 eV (46% of the mean size) in rev-vdW-DF2, 0.50 (55%) in r²SCAN+rVV10, 0.35 (39%) in optB88-vdW and 0.16 (18%) in RPBE. On average rev-vdW-DF2 put the 7 from the gas 0.56 eV (77%) too low, the 5 splittings on the surface 0.29 eV (31%) too low and the 3 recombinations 0.28 eV (22%) too high. In rev-vdW-DF2, 29 differences between them of over 0.2 eV (0.87 on average) were 58% off, and 86% had the right sign. So rev-vdW-DF2 missed our pass mark (0.2 eV and 25%, with differences under 50% off and 85% right in sign). RPBE met it. Trends between faces are barely tested. No measured case had a halogen, a precursor or a large ligand, or was on Mo or a silicide.", "In all 26 whole reactions that were checked against tabulated enthalpies (of metal halides, carbonyls and RuO₄), all four methods put the way from the gaseous precursor to the film too far uphill, by a mean 1.6 to 1.9 eV a molecule (47% to 57% of the mean size). Their spread doesn't show this error, and how it's shared among the steps is unknown.", "A random 162 steps were searched again on PET-MAD alone, about three times as hard and from another seed. In rev-vdW-DF2 its top was over 0.1 eV lower (about 14% of a typical barrier) in 24, and that much higher in 11. Only 10 of the lower ones were converged saddles that lead to the products, and those were at most 0.5 eV lower.", "As a test of the program alone, VASP made r²SCAN+rVV10 single points on the same structures for 1099 steps of smaller fragments without spin. Its barriers differed from our DFT code's by a mean 0.004 eV (0.6% of their mean size), and by at most 0.03."], "outcome": "The top is a saddle that was converged on DFT's forces, with a negative curvature along its mode. DFT relaxations from its two sides gave the structures before and after it. Those could stop at 0.05 eV/Å, so either may be a shelf and no true minimum.", "top_above_the_reactants_eV": {"rev-vdW-DF2": 0.52, "r²SCAN+rVV10": 0.6, "optB88-vdW": 0.55, "RPBE": 0.5, "range": "0.10 eV, 18% of their mean size (0.08 eV without RPBE)"}, "reaction_energy_eV": {"rev-vdW-DF2": 0.46, "r²SCAN+rVV10": 0.5, "optB88-vdW": 0.47, "RPBE": 0.37, "range": "0.13 eV, 29% of their mean size (0.04 eV without RPBE)", "signs": "agree"}, "rates": {"about": "By transition-state theory, at kT/h over the highest in free energy of the top and the two sides, with no tunnelling, diffusion or count of equivalent paths. Where two fragments meet, a constant is per site, and is to be multiplied by both coverages. The adsorbate's atoms vibrate harmonically on a rigid slab, with imaginary modes and those under 50 cm⁻¹ raised to that, which understates the entropy of what is loosely bound.", "°C": [200, 300, 400], "forward": {"rev-vdW-DF2_zero_point_change_to_the_top_eV": -0.06, "rev-vdW-DF2_prefactor_over_the_top_at_300_°C_per_s": "1.4e+13", "log10_rate_constant_per_s": {"rev-vdW-DF2": [8.2, 9.1, 9.7], "r²SCAN+rVV10": [7.4, 8.5, 9.2], "optB88-vdW": [7.9, 8.8, 9.5], "RPBE": [8.4, 9.3, 9.9], "range": [1.0, 0.8, 0.7], "range_without_RPBE": [0.8, 0.6, 0.5]}}, "backward": {"rev-vdW-DF2_zero_point_change_to_the_top_eV": -0.03, "rev-vdW-DF2_prefactor_over_the_top_at_300_°C_per_s": "5.5e+12", "log10_rate_constant_per_s": {"rev-vdW-DF2": [12.3, 12.4, 12.5], "r²SCAN+rVV10": [12.0, 12.2, 12.3], "optB88-vdW": [12.1, 12.3, 12.4], "RPBE": [11.6, 11.8, 12.0], "range": [0.7, 0.6, 0.5], "range_without_RPBE": [0.3, 0.2, 0.2]}}}, "in_rev-vdW-DF2": {"apart": {"ZrHI3*": "Zr to 4 Al and 1 Zr; H to 1 Al; I to 1 Al (×3)", "ZrI3*": "Zr to 5 Al; I to 1 Al (×3)", "H*": "H to 2 Al"}, "along_the_path": {"before": {"eV_against_the_top_on_the_structures_mesh": -0.18, "parting_Zr1–H2_Å": 2.09, "bonded": "Zr to 5 Al and 1 Zr; H to 1 Al and 1 Zr; I to 1 Al (×3)"}, "top": {"eV_against_the_top_on_the_structures_mesh": 0.0, "parting_Zr1–H2_Å": 2.88, "bonded": "Zr to 5 Al and 1 Zr; H to 1 Al and 1 Zr; I to 1 Al (×3)"}, "after": {"eV_against_the_top_on_the_structures_mesh": -0.03, "parting_Zr1–H2_Å": 3.54, "bonded": "Zr to 5 Al; H to 1 Al and 1 Zr; I to 1 Al (×3)"}}, "at_the_top": {"bonds_to_the_slab_Å": {"Zr1–Al(s)": [2.77, 2.93, 2.94, 2.96, 3.11], "Zr1–Zr(s)": [3.77], "H2–Al(s)": [1.99], "H2–Zr(s)": [2.0], "I3–Al(s)": [2.85], "I4–Al(s)": [2.81], "I5–Al(s)": [2.98]}, "own_bonds_Å": {"Zr1–I3": 2.99, "Zr1–I4": 2.93, "Zr1–I5": 2.84}, "bader_charge_e": -1.29, "bader_charges_e": {"Zr1": 1.27, "H2": -0.75, "I3": -0.62, "I4": -0.61, "I5": -0.57}, "work_function_eV": {"clean": 4.21, "with_it": 4.55}, "d_band_centre_of_the_bonded_atoms_when_clean_eV": 1.24, "largest_move_of_a_slab_atom_Å": 0.34, "wavenumbers_cm-1": "277i 23 30 32 47 55 64 71 85 97 143 176 186 725 1295", "structure_Å": "Zr1 0.00 0.00 1.31; H2 2.47 1.20 0.43; I3 -0.08 2.69 2.61; I4 2.38 -0.58 2.91; I5 -2.47 -0.65 2.57; Zr(s) 1.93 1.75 -1.42; Al(s) -0.13 -0.17 -1.45; Al(s) 0.44 -2.66 0.08; Al(s) 2.58 -0.76 0.12; Al(s) -0.69 2.44 -0.16; Al(s) -2.67 0.37 -0.23"}}, "run_times": ["a search for a fragment's poses with the learned potential PET-MAD (89 atoms): 683 s on 16 vCPUs (Intel Xeon).", "a search for a step's saddles with the learned potential PET-MAD (89 atoms): 539 s on 16 vCPUs (AMD EPYC).", "rev-vdW-DF2 search for a saddle and its ends in our DFT code, with the learned potential PET-MAD choosing the steps (89 atoms): 1,256 s on 16 vCPUs (Intel Xeon).", "rev-vdW-DF2 relaxation of a slab in our DFT code (84 atoms): 34 s on 16 vCPUs (Intel Xeon).", "rev-vdW-DF2 single point on a slab in our DFT code, with a search for lower electronic states, 3 runs (84 to 89 atoms): 63 to 272 s each on 16 vCPUs (AMD EPYC, Intel Xeon).", "r²SCAN+rVV10 single point on a slab in our DFT code, with a search for lower electronic states, 2 runs (84 to 89 atoms): 93 to 99 s each on 16 vCPUs (AMD EPYC).", "optB88-vdW single point on a slab in our DFT code, with a search for lower electronic states, 2 runs (84 to 89 atoms): 49 to 56 s each on 16 vCPUs (AMD EPYC, Intel Xeon).", "RPBE single point on a slab in our DFT code, with a search for lower electronic states, 2 runs (84 to 89 atoms): 31 to 70 s each on 16 vCPUs (AMD EPYC, Intel Xeon).", "searches for saddles and their ends with a learned potential, and not DFT (89 atoms): 8 s on one shared H100.", "rev-vdW-DF2 force constants of an adsorbate by finite differences in our DFT code (89 atoms): 322 s on 16 vCPUs (AMD EPYC)."]}